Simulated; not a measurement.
{"formula": "GaS", "space_group": "P6_3/mmc", "property": "an insulator's gap by GW with its levels iterated, and r²SCAN's screening held", "method": {"name": "evGW₀, starting from the crystal as relaxed in r²SCAN+rVV10", "program": "VASP 6.6.1; our DFT code", "as_run": ["evGW₀, by VASP on top of our DFT code's G₀W₀, on the structure that r²SCAN+rVV10 relaxed in our DFT code, without spin–orbit coupling or phonons. The levels in G are iterated, while the orbitals and the screening stay r²SCAN's."], "by_quantity": ["band gap, least direct gap: evGW₀"], "in_general": "The quasiparticle levels are put back into the Green's function until they reproduce themselves, while the orbitals and the screening stay r²SCAN's. That suits s and p semiconductors, and fails where r²SCAN's bands are poor. Spin–orbit coupling and phonons are left out. On nine simple solids it missed measured gaps, with phonons' effect removed, by 0.1 eV on average and 0.4 at worst. Our DFT code calculates the first step and VASP the further cycles. Our own scripts extrapolate the first step in plane waves and k-points, add the cycles' change, and interpolate onto denser bands."}, "notes": ["evGW₀, by VASP on top of our DFT code's G₀W₀, on the structure that r²SCAN+rVV10 relaxed in our DFT code, without spin–orbit coupling or phonons. The levels in G are iterated, while the orbitals and the screening stay r²SCAN's."], "values": {"band_gap_by_evGW₀_in_eV": 2.88, "least_direct_gap_by_evGW₀_in_eV": 3.28}, "structure": {"cell": {"a": 3.579, "c": 15.565}, "sites": [["Ga", "4f", "1/3", "2/3", 0.1717], ["S", "4f", "1/3", "2/3", 0.6029]], "relaxed_in": "r²SCAN+rVV10", "starting_structure": "a measured one from the Crystallography Open Database"}, "notes_on_the_results": {"notes": ["Band gap by evGW₀: 2.88 eV, indirect, from Γ to M. The least direct gap is 3.28 eV, at Γ.", "Between the two edge states r²SCAN gives a gap of 1.91 eV, one step of GW from it gives 2.76 and evGW₀ gives 2.88.", "One step keeps only the share Z of the correction, 0.78 at the top and 0.80 at the bottom, and iterating the levels restores part of the rest.", "Convergence: the first step is our DFT code's, extrapolated in its k-mesh and basis, with a remainder that is fitted to higher cutoffs in small cells. What the cycles add to it is VASP's, on 16 k-points with the screening cut off at 100 eV. The numerical error is about ±0.09 eV, its largest part from the first step's extrapolations."], "on_the_method": {"caveats": ["The numerical error is about ±0.09 eV, its largest part from the first step's extrapolations."], "uncertainty_of_the_calculation": {"band gap": "0.09 eV"}}}, "run_times": {"this_calculation": ["Our DFT code, G₀W₀@r²SCAN quasiparticle energies with their ground state, 5 runs (8 atoms): from 24 s (16 k-points, 430 bands, 100 eV screening cutoff) to 7.7 min (12 k-points, 885 bands, 165 eV screening cutoff) on 4 vCPUs (Intel Xeon), summing to 13 min.", "Our DFT code, G₀W₀@r²SCAN quasiparticle energies with their ground state (8 atoms, 12 k-points, 1,698 bands, 260 eV screening cutoff): 26 min on 16 vCPUs (Intel Xeon).", "Our DFT code, r²SCAN+rVV10 single point with band energies (8 atoms, 98 k-points, bands at 10 k-points): 5 s on 4 vCPUs (Intel Xeon)."]}}